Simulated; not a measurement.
{"material": "amorphous SiO₂/largely crystalline HfO₂ with an oxide layer of 75% Ag and 25% Sr", "family": "dipole layers between amorphous silica and largely crystalline hafnia", "design": {"dopant": "Ag", "codopant": "Sr", "share": 25}, "added_cations_1e14_per_cm2": {"Ag": 5.44, "Sr": 1.81}, "method": "Learned potentials made this structure. NEP89 quenched the two films, and PET-MAD relaxed them, and then, with every mass set to 25 u, melted the middle of the stack at 5000 K, held it at 3200 K for 4.5 ps, cooled it to 1400 K in 9 ps and then to 100 K, and relaxed it. r²SCAN at 500 eV (PAW, Γ point, dipole correction) then relaxed it for up to 12 steps, towards 0.12 eV/Å. Atoms tagged 0 stayed where the potentials put them, and those tagged 2 moved as one body. The undoped stacks' and crystalline oxides' values were calculated beforehand in the DFT code, with the same PAW files. A threshold shift is the vacuum step of a blank, which is the same stack with a layer of HfO₂, less this stack's.", "check_against_measurements": "This method missed its check: for six elements, differences between mean shifts were 0.32 V off, where 0.25 was allowed and predicting no change gives 0.44. That supports a large change's direction, and not its size. The other quantities are unchecked. No measured shift was compared for Ag. Measured with Sr alone, in other stacks: the most negative of five caps of unknown dose (Kirsch et al., Applied Physics Letters, 2008), whose shifts were 0.25 to 0.6 V in size (Sivasubramani et al., VLSI Symposium 2007).", "limits": "There is no silicon channel, gate metal or fixed charge, and the layer was put at the interface by hand. The potentials have no explicit long-range electrostatics. PET-MAD's energies favour large dipoles more than r²SCAN's do, so it probably exaggerates differences between layers. The slab's free faces can set its gap. The melt's height is fixed by an assumed volume for each oxide, which the added thickness mostly repeats.", "note": "This is one small glass. Its step scatters from glass to glass by 0.6 to 1.2 V, depending on the layer, so only the mean of many is a prediction. A state's shares are as the DFT code divides it among the atoms, and another division would give other shares.", "zero_of_the_shifts": "The blank only adds HfO₂ to HfO₂, which should shift nothing, yet its vacuum step lies 0.26 ± 0.05 V from that of the stack with no layer, for an unknown cause. So the zero of these shifts is unsure by about that much, and those from the blank were mostly more negative than the measured ones.", "threshold_shift_of_all_cells_V": {"mean": -1.051, "standard_error": 0.075, "cells": 123, "mean_from_the_stack_with_no_layer": -0.787}, "r2SCAN": {"vacuum_step_hafnia_less_silica_eV": 0.114, "slab_gap_eV": 2.262, "highest_filled_state_shares": {"O": 0.46, "Si": 0.0, "Hf": 0.03, "Ag": 0.51, "Sr": 0.0}, "lowest_empty_state_shares": {"O": 0.43, "Si": 0.03, "Hf": 0.06, "Ag": 0.45, "Sr": 0.03}, "threshold_shift_V": -1.082, "largest_force_left_eV_per_angstrom": 0.313, "dopants": {"Ag": {"effective_coordination_number": 2.6, "oxygen_bond_angstrom": 2.242, "share_of_its_oxygens_on_Si": 0.2, "share_of_its_oxygens_on_Hf": 0.93}, "Sr": {"effective_coordination_number": 5.39, "oxygen_bond_angstrom": 2.509, "share_of_its_oxygens_on_Si": 0.36, "share_of_its_oxygens_on_Hf": 0.73}}, "Si_O_Si_bridges": 44, "oxygens_on_one_Si": 8, "O_O_bonds": 0}, "structure_from_the_learned_potentials": {"cell_angstrom": [10.5, 10.5, 29.0], "elements": "O O O Si O O Si O O Si Si Si O O Si Si O Si O Si O Si Si Si O O Si O Si O O O Si Si O O Si O O Si O O Si O O O O O O O O O O Si O Si Si O O Si O O O O O O O O Si O O O O Hf Hf O O O O O O O O Hf Hf O O Hf O O O Hf O O O O Hf Hf O O O O Hf O Hf O O O Hf O Hf Hf O O O O O Hf Hf Hf O O O Hf Hf O O Hf O Hf O O O Hf O Hf O O O O Hf O Hf O Ag O Sr Ag O Sr O Ag O Ag Ag O Ag", "tags": "0110111100111100010000100000110111010111101111010000110011100111100010102121122122212112121111111122221112222122121112211221221112222211211222111111111111111", "positions_angstrom": [[9.99, 1.163, 5.495], [7.274, 0.685, 11.392], [4.216, 8.494, 13.53], [6.334, 0.602, 7.285], [10.209, 8.536, 9.516], [8.968, 6.919, 11.551], [9.221, 3.439, 11.289], [1.216, 9.901, 11.19], [8.33, 4.993, 7.988], [7.31, 4.896, 9.252], [0.288, 1.856, 9.358], [4.312, 8.819, 9.861], [7.652, 8.792, 10.387], [10.42, 3.108, 10.275], [10.016, 8.405, 7.876], [2.273, 7.023, 7.105], [2.165, 5.665, 6.207], [7.474, 7.337, 11.044], [5.89, 4.426, 8.571], [10.462, 2.546, 6.284], [2.137, 4.033, 8.276], [7.879, 7.685, 6.062], [3.525, 4.602, 12.185], [8.198, 4.75, 6.371], [9.816, 9.944, 7.375], [5.176, 10.099, 6.733], [4.969, 8.501, 6.955], [7.59, 0.715, 6.266], [8.437, 0.684, 12.546], [6.988, 6.312, 9.92], [8.616, 7.689, 7.499], [4.736, 3.53, 12.417], [10.431, 6.077, 11.56], [10.204, 9.77, 10.582], [2.608, 6.528, 8.63], [7.919, 3.917, 10.423], [9.007, 10.452, 6.05], [2.349, 3.798, 13.041], [3.054, 4.806, 10.653], [6.824, 10.173, 10.223], [4.459, 9.916, 15.759], [3.49, 7.952, 6.51], [4.68, 7.417, 12.432], [9.435, 9.917, 12.037], [9.823, 0.629, 9.805], [2.234, 10.326, 17.634], [8.546, 9.016, 5.298], [9.833, 4.661, 12.18], [6.987, 0.029, 8.65], [0.841, 7.789, 7.154], [8.214, 6.169, 5.528], [1.482, 3.083, 5.923], [4.001, 7.713, 10.986], [3.998, 8.474, 15.199], [6.249, 7.796, 6.217], [5.566, 3.624, 7.172], [2.071, 5.226, 9.444], [6.331, 7.36, 12.224], [1.825, 1.474, 9.642], [2.477, 4.132, 6.692], [10.492, 2.224, 7.867], [9.045, 2.204, 12.316], [5.298, 9.877, 10.573], [3.053, 9.736, 9.472], [4.056, 5.981, 12.856], [5.664, 2.043, 7.485], [4.088, 3.887, 6.544], [4.992, 8.235, 8.544], [2.435, 0.287, 10.538], [6.736, 4.058, 6.124], [0.637, 5.713, 10.123], [9.41, 3.754, 5.941], [3.591, 0.388, 21.688], [3.342, 0.374, 19.392], [2.179, 5.644, 22.173], [9.139, 0.379, 18.139], [2.666, 9.105, 20.063], [8.8, 2.146, 23.653], [8.802, 9.142, 23.654], [1.575, 4.251, 17.842], [1.064, 0.395, 21.888], [6.315, 3.896, 21.888], [0.742, 9.145, 23.7], [3.351, 0.95, 16.214], [10.096, 0.394, 23.28], [3.27, 0.82, 11.788], [7.292, 5.603, 15.308], [2.18, 9.144, 22.173], [3.61, 2.065, 17.902], [8.801, 5.646, 23.655], [10.314, 9.701, 15.808], [6.601, 4.062, 19.518], [4.732, 4.292, 19.245], [4.485, 2.178, 14.995], [2.399, 5.682, 19.973], [7.641, 9.127, 19.966], [0.957, 6.042, 18.434], [6.28, 6.454, 16.964], [8.843, 7.389, 21.696], [3.55, 9.142, 23.646], [8.844, 0.39, 21.697], [0.741, 2.145, 23.701], [1.012, 8.727, 17.084], [7.014, 0.804, 16.934], [2.92, 3.611, 19.128], [6.316, 0.397, 21.888], [3.59, 3.892, 21.69], [1.062, 3.894, 21.885], [4.843, 7.394, 23.275], [7.336, 5.786, 20.116], [7.431, 9.146, 22.181], [2.178, 2.146, 22.173], [9.658, 5.59, 19.005], [5.989, 2.145, 23.701], [2.457, 7.435, 17.989], [7.213, 2.156, 19.906], [9.611, 2.453, 15.817], [4.843, 0.394, 23.273], [10.096, 3.894, 23.279], [3.458, 2.092, 13.328], [8.221, 0.436, 14.087], [1.065, 7.394, 21.887], [6.316, 7.396, 21.89], [8.882, 0.685, 16.125], [4.843, 3.894, 23.274], [5.99, 5.644, 23.702], [2.161, 1.093, 14.56], [3.634, 7.344, 19.561], [0.363, 6.639, 16.576], [7.43, 2.146, 22.18], [3.548, 2.143, 23.644], [3.55, 5.646, 23.645], [0.743, 5.643, 23.7], [10.095, 7.394, 23.279], [7.853, 7.386, 17.574], [8.633, 7.363, 19.404], [3.592, 7.39, 21.688], [5.249, 7.034, 18.591], [6.884, 4.524, 17.617], [8.84, 3.893, 21.697], [7.43, 5.645, 22.182], [5.99, 9.147, 23.701], [7.208, 0.362, 18.914], [0.882, 6.868, 12.557], [6.119, 2.812, 16.373], [2.369, 8.418, 15.402], [9.158, 4.644, 16.701], [6.09, 4.466, 13.991], [5.186, 10.499, 19.052], [1.03, 9.464, 13.668], [10.466, 8.118, 18.771], [10.451, 0.062, 19.838], [4.904, 7.279, 15.749], [0.474, 3.223, 14.334], [0.817, 6.33, 14.596], [2.248, 2.001, 20.088], [8.549, 6.446, 13.873]]}, "structure_after_r2SCAN": {"cell_angstrom": [10.5, 10.5, 29.0], "elements": "O O O Si O O Si O O Si Si Si O O Si Si O Si O Si O Si Si Si O O Si O Si O O O Si Si O O Si O O Si O O Si O O O O O O O O O O Si O Si Si O O Si O O O O O O O O Si O O O O Hf Hf O O O O O O O O Hf Hf O O Hf O O O Hf O O O O Hf Hf O O O O Hf O Hf O O O Hf O Hf Hf O O O O O Hf Hf Hf O O O Hf Hf O O Hf O Hf O O O Hf O Hf O O O O Hf O Hf O Ag O Sr Ag O Sr O Ag O Ag Ag O Ag", "tags": "0110111100111100010000100000110111010111101111010000110011100111100010102121122122212112121111111122221112222122121112211221221112222211211222111111111111111", "positions_angstrom": [[9.99, 1.163, 5.495], [7.294, 0.675, 11.352], [4.234, 8.386, 13.454], [6.334, 0.602, 7.285], [10.223, 8.523, 9.494], [8.99, 6.896, 11.462], [9.251, 3.457, 11.314], [1.247, 9.886, 11.092], [8.33, 4.993, 7.988], [7.31, 4.896, 9.252], [0.289, 1.854, 9.358], [4.317, 8.794, 9.86], [7.689, 8.781, 10.361], [10.445, 3.084, 10.301], [10.016, 8.405, 7.876], [2.273, 7.023, 7.105], [2.165, 5.665, 6.207], [7.513, 7.314, 11.014], [5.89, 4.426, 8.571], [10.462, 2.546, 6.284], [2.137, 4.033, 8.276], [7.879, 7.685, 6.062], [3.622, 4.485, 12.133], [8.198, 4.75, 6.371], [9.816, 9.944, 7.375], [5.176, 10.099, 6.733], [4.969, 8.501, 6.955], [7.59, 0.715, 6.266], [8.463, 0.668, 12.498], [6.974, 6.321, 9.874], [8.616, 7.689, 7.499], [4.88, 3.445, 12.246], [10.417, 6.078, 11.526], [10.214, 9.759, 10.551], [2.608, 6.528, 8.63], [7.952, 3.934, 10.419], [9.007, 10.452, 6.05], [2.565, 3.648, 13.091], [3.021, 4.735, 10.649], [6.834, 10.138, 10.217], [4.719, 9.482, 15.792], [3.49, 7.952, 6.51], [4.717, 7.328, 12.35], [9.484, 9.92, 12.006], [9.83, 0.617, 9.775], [2.407, 10.108, 17.415], [8.546, 9.016, 5.298], [9.87, 4.668, 12.194], [6.987, 0.029, 8.65], [0.841, 7.789, 7.154], [8.214, 6.169, 5.528], [1.482, 3.083, 5.923], [3.977, 7.658, 10.939], [4.092, 8.155, 15.118], [6.249, 7.796, 6.217], [5.566, 3.624, 7.172], [2.056, 5.22, 9.445], [6.35, 7.323, 12.161], [1.837, 1.462, 9.56], [2.477, 4.132, 6.692], [10.492, 2.224, 7.867], [9.025, 2.202, 12.304], [5.32, 9.813, 10.598], [3.096, 9.726, 9.391], [4.143, 5.873, 12.774], [5.664, 2.043, 7.485], [4.088, 3.887, 6.544], [4.992, 8.235, 8.544], [2.451, 0.271, 10.437], [6.736, 4.058, 6.124], [0.607, 5.678, 10.067], [9.41, 3.754, 5.941], [3.817, 0.095, 21.413], [3.559, 0.098, 19.189], [2.405, 5.352, 21.898], [9.351, -0.058, 17.905], [2.857, 8.832, 19.791], [9.025, 1.853, 23.377], [9.027, 8.849, 23.379], [1.945, 3.978, 17.532], [1.29, 0.102, 21.612], [6.541, 3.604, 21.613], [0.968, 8.853, 23.424], [3.698, 0.626, 16.068], [10.321, 0.102, 23.005], [3.339, 0.754, 11.664], [7.569, 5.761, 14.974], [2.406, 8.852, 21.898], [3.905, 1.766, 17.691], [9.026, 5.354, 23.38], [10.371, 9.356, 15.542], [6.938, 3.766, 19.21], [5.063, 3.926, 18.989], [4.894, 1.728, 14.752], [2.629, 5.38, 19.688], [7.843, 8.802, 19.72], [1.162, 5.709, 18.122], [6.425, 6.216, 16.688], [9.069, 7.096, 21.42], [3.776, 8.85, 23.371], [9.069, 0.098, 21.422], [0.967, 1.853, 23.426], [1.151, 8.531, 16.977], [7.216, 0.711, 16.817], [3.207, 3.362, 18.918], [6.542, 0.104, 21.612], [3.816, 3.599, 21.415], [1.288, 3.602, 21.61], [5.069, 7.102, 23.0], [7.564, 5.505, 19.831], [7.657, 8.853, 21.905], [2.404, 1.853, 21.897], [9.83, 5.254, 18.595], [6.215, 1.852, 23.426], [2.599, 7.186, 17.742], [7.48, 1.859, 19.659], [9.84, 2.234, 15.78], [5.068, 0.101, 22.998], [10.321, 3.602, 23.004], [3.737, 1.936, 13.212], [8.193, 0.356, 14.02], [1.29, 7.101, 21.612], [6.542, 7.104, 21.614], [9.031, 0.491, 15.973], [5.069, 3.602, 22.999], [6.216, 5.352, 23.427], [2.454, 0.926, 14.471], [3.806, 7.079, 19.291], [0.518, 6.416, 16.329], [7.656, 1.853, 21.904], [3.774, 1.85, 23.368], [3.776, 5.353, 23.369], [0.969, 5.351, 23.424], [10.321, 7.101, 23.004], [8.014, 7.181, 17.306], [8.832, 7.068, 19.147], [3.818, 7.098, 21.413], [5.424, 6.783, 18.32], [7.087, 4.307, 17.27], [9.066, 3.6, 21.422], [7.656, 5.353, 21.906], [6.215, 8.854, 23.426], [7.404, 0.056, 18.724], [0.937, 6.911, 12.416], [6.269, 2.748, 16.008], [2.472, 8.219, 15.296], [9.278, 4.536, 16.23], [6.381, 4.537, 13.705], [5.401, 10.196, 18.84], [1.275, 9.273, 13.507], [10.663, 7.782, 18.59], [10.653, 0.082, 19.58], [4.894, 6.83, 15.504], [1.024, 2.968, 14.678], [1.082, 6.06, 14.366], [2.464, 1.744, 19.812], [8.989, 7.567, 14.936]]}, "run_times": ["melt and quench of 2 cells with the learned potential PET-MAD, 64 runs (157 atoms): 2,708 to 5,599 s each on 4 vCPUs (AMD EPYC, Intel Xeon).", "r²SCAN relaxation, 125 runs (157 atoms): 108 to 845 s each on 16 vCPUs (AMD EPYC, Intel Xeon).", "HSE06 single point, 4 runs (157 atoms): 424 to 968 s each on 16 vCPUs (AMD EPYC, Intel Xeon)."]}